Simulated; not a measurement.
{"step": "Ni(iPr-amd)2* → Ni(CH3CH(CH3)NC(CH3)NC(CH3)CH3)(iPr-amd)* + H*", "covered_by": "iPr-amd*, 1 in the cell, or 0.6 a nm²", "abbreviations": {"iPr-amd": "N,N'-diisopropylacetamidinate, C8H17N2"}, "face": "NiAl(110)", "about": "Part of a network of reactions for the thermal atomic layer deposition of NiAl on itself. The slab was cut from the crystal at rev-vdW-DF2's lattice (a = 2.881 Å), and is 6.2 Å thick, with its lowest 50% of atoms held and Al and Ni outermost. In rev-vdW-DF2 it had the lowest surface energy of 8 endings of 5 low-index faces that aren't polar, each in its smallest cell, at chemical potentials midway between those of the film's equilibria with its two neighbouring solids. In rev-vdW-DF2's tests of this slab with Cl, CO and an adatom, a finer k-mesh than the energies' moved an energy of adsorption by up to 0.02 eV (1.2%), a wider cell (where the site was the same) by 0.01 eV (1.1%), and more held layers by 0.04 eV (2.9%), where the percentages are of those energies' mean size.", "method": "Plane-wave PAW DFT in our DFT code. rev-vdW-DF2 made the structures and vibrations, from starts that learned potentials proposed, and r²SCAN+rVV10, optB88-vdW and RPBE are single points on those structures. optB88-vdW is close kin to rev-vdW-DF2, so their agreement shows little. RPBE has no dispersion, so it binds large fragments too weakly, to the slab and to each other. A star marks what is adsorbed. Energies are electronic, with no zero-point energy unless they say so. PET-MAD ran with D3 dispersion. The slab is Al56Ni56, with its lowest 56 atoms held, in a cell of 1.64 nm² by 27.5 Å, with a dipole correction. Its k-mesh is 2×2 shifted for structures and 3×3 for energies, which are extrapolated from a Gaussian smearing of 0.2 eV. Each energy had a search for lower electronic states. rev-vdW-DF2's also tested for a magnet, and the other methods have spin only where it found one. In a bond or a structure the slab's atoms are marked (s) and the layer's (l), and z is from the slab's highest atom under the layer alone. Atoms count as bonded within 1.22 times the sum of their covalent radii plus 0.1 Å, and hollows of different stacking aren't told apart. Wavenumbers are with the slab held still, so by the reduced mass the stretch of a bond to one of its atoms is too low, by up to about half where that atom is much the lighter. The layer is held still too, so the stretch of a heavy atom's bond to one of its light atoms can be several times too low. The layer's copies are spectators, and whatever the equation names is added to them. Every structure has that same count, which stay whole on the slab but are arranged anew, and its energy is taken against the layer alone, as its own search arranged it, which needn't be the lowest way. What is added can squeeze the spectators into the rest of a small cell, which can cost more than on a wide face at this coverage. Only a metal atom that is added, bare or in a complex, may bond to spectators, and not if one of its ligands is their like. Any other bond to one counts as another species, and so as another step. Whether such a layer would form, or last at a process's temperature, isn't tested here. Each reactant and product is at its lowest found, in a cell of its own with the whole layer. But Ni(iPr-amd)2* was sought by landing the free molecule, so a lower form may lie behind a barrier. A path may pass through such a form, and the values still count from the given one.", "the_layer_alone_in_rev-vdW-DF2": {"copies_by_their_bonds": {"N to 1 Al (×2)": 1}}, "search": "The learned potential PET-MAD began 18 scans and 40 guesses with the bonds half made, tried tops in 64 further arrangements of the spectators, and refined the lowest. A further search put DFT's top on the clean face among the spectators. Another search began from a low pose of Ni(iPr-amd)2* that DFT had relaxed, and DFT also tried pulling that apart. DFT tried only the lowest few paths, and a lower one may exist. Moves between sites, of the spectators too, are taken to be faster than the step.", "known_errors": ["Against 15 barriers of small molecules on Ru, Rh, Ir and NiAl, derived from measurements (three are those of functionals that match molecular beams, one of them RPBE), the mean absolute error was 0.41 eV (46% of the mean size) in rev-vdW-DF2, 0.50 (55%) in r²SCAN+rVV10, 0.35 (39%) in optB88-vdW and 0.16 (18%) in RPBE. On average rev-vdW-DF2 put the 7 from the gas 0.56 eV (77%) too low, the 5 splittings on the surface 0.29 eV (31%) too low and the 3 recombinations 0.28 eV (22%) too high. In rev-vdW-DF2, 29 differences between them of over 0.2 eV (0.87 on average) were 58% off, and 86% had the right sign. So rev-vdW-DF2 missed our pass mark (0.2 eV and 25%, with differences under 50% off and 85% right in sign). RPBE met it. Trends between faces are barely tested. No measured case had a halogen, a precursor or a large ligand, or was on Mo or a silicide.", "In all 26 whole reactions that were checked against tabulated enthalpies (of metal halides, carbonyls and RuO₄), all four methods put the way from the gaseous precursor to the film too far uphill, by a mean 1.6 to 1.9 eV a molecule (47% to 57% of the mean size). Their spread doesn't show this error, and how it's shared among the steps is unknown.", "That check is of clean faces. Among spectators only two values were checked, water's binding among O on Ru and CO's barrier to burning among O on Rh (with 0.44 of a layer, against the measured 0.5), and the mean absolute error was 0.18 eV (20% of the mean size) in rev-vdW-DF2, 0.33 (37%) in r²SCAN+rVV10, 0.18 (21%) in optB88-vdW and 0.27 (30%) in RPBE. These are too few for a pass.", "A lower arrangement may exist. A fragment that is no step's reactant has seldom had such a start.", "Of 161 random states and tops on covered faces, a search twice as long from another seed found one lower by over 0.1 eV for 29 (18%), by 1.12 eV at most, and only a higher one for 25. It found one for 1 of the 2 that had none.", "In 14 random cases with no spin in the narrower cells, VASP's r²SCAN+rVV10 gave the saddles' heights over their two ends within 0.008 eV of this program's on average (1.0% of their mean size), and 0.04 eV at worst."], "outcome": "The top is a saddle that was converged on DFT's forces, with a negative curvature along its mode. DFT relaxations from its two sides gave the structures before and after it. Those could stop at 0.05 eV/Å, so either may be a shelf and no true minimum.", "top_above_the_reactants_eV": {"covered": {"rev-vdW-DF2": 1.35, "r²SCAN+rVV10": 1.31, "optB88-vdW": 1.47, "RPBE": 1.57, "range": "0.26 eV, 18% of their mean size (0.16 eV without RPBE)"}, "clean": {"rev-vdW-DF2": 1.16, "r²SCAN+rVV10": 1.13, "optB88-vdW": 1.22, "RPBE": 1.23}}, "top_above_the_free_molecule_eV": {"covered": {"rev-vdW-DF2": -0.29, "r²SCAN+rVV10": -0.68, "optB88-vdW": -0.62, "RPBE": 3.59, "range": "4.27 eV, 330% of their mean size (0.39 eV without RPBE)", "signs": "differ, but only by RPBE's"}, "clean": {"rev-vdW-DF2": -0.91, "r²SCAN+rVV10": -1.1, "optB88-vdW": -1.14, "RPBE": 2.22}}, "rise_of_the_top_from_the_clean_face_eV": {"rev-vdW-DF2": 0.62, "r²SCAN+rVV10": 0.42, "optB88-vdW": 0.52, "RPBE": 1.37, "range": "0.95 eV, 130% of their mean size (0.20 eV without RPBE)", "signs": "agree"}, "rates": {"about": "By transition-state theory, at kT/h over the highest in free energy of the top and the two sides, with no tunnelling, diffusion or count of equivalent paths. Where two fragments meet, a constant is per site, and is to be multiplied by both coverages. The adsorbate's atoms vibrate harmonically on a rigid slab, with imaginary modes and those under 50 cm⁻¹ raised to that, which understates the entropy of what is loosely bound. They leave out the layer's own vibrations and the entropy of its arrangements. The products apart have no energy here, so no rise to them is counted.", "°C": [200, 300, 400], "forward": {"rev-vdW-DF2_zero_point_change_to_the_top_eV": -0.2, "rev-vdW-DF2_prefactor_over_the_top_at_300_°C_per_s": "8.5e+12", "log10_rate_constant_per_s": {"rev-vdW-DF2": [0.5, 2.7, 4.3], "r²SCAN+rVV10": [0.9, 3.1, 4.6], "optB88-vdW": [-0.8, 1.7, 3.5], "RPBE": [-1.8, 0.9, 2.8], "range": [2.7, 2.2, 1.8], "range_without_RPBE": [1.7, 1.4, 1.1]}}, "from_the_gas": {"about": "Of an ideal gas that is trapped at every collision, and then either leaves or takes this step, on 15 sites a nm². It assumes a free way to where the path begins, which may be a ready hole in the layer, so the real chance may be orders of magnitude lower.", "collisions_per_site_and_s_at_10_Pa": [4400.0, 4000.0, 3700.0], "log10_chance_per_collision_if_the_way_in_is_free": {"rev-vdW-DF2": [-4.4, -5.1, -5.6], "r²SCAN+rVV10": [-0.5, -1.7, -2.7], "optB88-vdW": [-0.9, -2.2, -3.1], "RPBE": [-45.7, -39.2, -34.6], "range": [45.2, 37.5, 31.9], "range_without_RPBE": [3.9, 3.4, 2.9]}}}, "in_rev-vdW-DF2": {"apart": {"Ni(iPr-amd)2*": "Ni to 2 Al and 1 Ni; N to 1 Al (×2)"}, "along_the_path": {"before": {"eV_against_the_top_on_the_structures_mesh": -1.34, "parting_C35–H36_Å": 1.12, "bonded": "Ni to 2 Al and 1 Ni; N to 1 Al (×2)"}, "top": {"eV_against_the_top_on_the_structures_mesh": 0.0, "parting_C35–H36_Å": 1.74, "bonded": "Ni to 2 Al and 1 Ni; N to 1 Al (×2); H to 1 Ni"}, "after": {"eV_against_the_top_on_the_structures_mesh": -0.68, "parting_C35–H36_Å": 2.63, "bonded": "Ni to 2 Al and 1 Ni; N to 1 Al (×2); C to 1 Ni; H to 1 Al and 2 Ni"}}, "at_the_top": {"bonds_to_the_slab_Å": {"Ni1–Ni(s)": [2.32], "Ni1–Al(s)": [2.65, 2.73], "N7–Al(s)": [2.02], "N34–Al(s)": [1.93], "H36–Ni(s)": [1.52]}, "own_bonds_Å": {"C2–C6": 1.5, "Ni1–N7": 2.13, "C6–N7": 1.4, "N7–C8": 1.5, "C8–C10": 1.52, "C8–C14": 1.53, "Ni1–N18": 2.16, "C6–N18": 1.3, "N18–C19": 1.48, "C19–C21": 1.53, "C19–C25": 1.54, "C29–C33": 1.51, "C33–N34": 1.36, "N34–C35": 1.48, "C35–C37": 1.53, "C35–C41": 1.53, "Ni1–N45": 2.04, "C33–N45": 1.33, "N45–C46": 1.49, "C46–C48": 1.53, "C46–C52": 1.53}, "bader_charge_e": -1.44, "bader_charges_e": {"Ni1": 0.36, "C2": -0.01, "C6": 0.97, "N7": -1.26, "C8": 0.31, "C10": 0.01, "C14": 0.02, "N18": -1.13, "C19": 0.33, "C21": 0.02, "C25": 0.02, "C29": 0.02, "C33": 0.98, "N34": -1.31, "C35": 0.21, "C37": 0.02, "C41": 0.01, "N45": -1.11, "C46": 0.33, "C48": 0.01, "C52": 0.02}, "work_function_eV": {"the_layer_alone": 3.99, "with_it": 3.33}, "moment_of_the_cell_μB": 0.9, "wavenumbers_cm-1": "964i 52 56 61 72 76 80 83 101 106 113 123 125 132 137 141 151 160 175 187 192 199 207 218 222 226 233 240 241 255 257 264 286 289 301 305 315 331 353 363 369 400 410 416 424 428 429 465 467 470 485 555 561 562 570 646 697 751 785 790 794 859 872 897 899 900 902 913 919 928 930 935 972 977 989 999 1003 1011 1013 1051 1096 1098 1109 1110 1114 1117 1118 1144 1147 1151 1160 1245 1268 1297 1299 1304 1310 1323 1331 1334 1338 1341 1342 1344 1346 1357 1362 1364 1365 1403 1406 1409 1410 1415 1416 1419 1422 1425 1428 1432 1436 1439 1442 1447 1449 1451 1457 1457 1464 1481 1560 1841 2853 2855 2872 2888 2901 2913 2915 2924 2925 2941 2941 2943 2955 2957 2962 2972 2983 2984 2988 2990 2995 2999 3000 3003 3013 3013 3014 3026 3030 3036 3042 3043 3129", "to_the_nearest_spectators_Å": ["H9–H(l) 2.03"], "structure_Å": "Ni1 0.00 0.00 1.70; C2 1.39 -3.53 3.04; H3 0.67 -4.29 2.73; H4 2.28 -3.64 2.40; H5 1.68 -3.71 4.08; C6 0.82 -2.16 2.80; N7 -0.44 -2.02 2.21; C8 -1.56 -2.63 3.01; H9 -1.78 -3.62 2.55; C10 -2.79 -1.75 2.91; H11 -3.01 -1.47 1.87; H12 -3.67 -2.28 3.31; H13 -2.63 -0.82 3.49; C14 -1.24 -2.84 4.49; H15 -0.49 -3.62 4.68; H16 -2.16 -3.13 5.02; H17 -0.88 -1.89 4.94; N18 1.44 -1.02 2.93; C19 2.84 -0.96 3.41; H20 3.44 -1.65 2.78; C21 3.39 0.45 3.23; H22 4.49 0.45 3.32; H23 2.98 1.13 3.99; H24 3.13 0.86 2.24; C25 2.97 -1.35 4.89; H26 2.34 -0.68 5.51; H27 2.67 -2.38 5.10; H28 4.01 -1.23 5.21; C29 -2.77 2.47 4.13; H30 -3.68 2.00 4.53; H31 -3.02 3.52 3.90; H32 -2.03 2.46 4.92; C33 -2.30 1.73 2.90; N34 -3.21 1.44 1.93; C35 -4.67 1.62 2.09; H36 -5.78 1.01 0.89; C37 -5.29 0.46 2.88; H38 -6.39 0.57 2.93; H39 -4.90 0.45 3.92; H40 -5.07 -0.52 2.43; C41 -5.23 2.94 2.60; H42 -4.63 3.80 2.27; H43 -5.30 2.97 3.71; H44 -6.26 3.08 2.23; N45 -1.02 1.40 2.76; C46 0.05 2.00 3.61; H47 0.97 1.74 3.06; C48 0.07 3.53 3.67; H49 1.07 3.86 3.99; H50 -0.67 3.97 4.37; H51 -0.12 3.96 2.67; C52 0.20 1.33 4.99; H53 1.16 1.64 5.44; H54 0.21 0.24 4.87; H55 -0.59 1.60 5.70; Al(s) -0.51 -2.23 0.20; Al(s) 1.78 -0.63 -0.15; Ni(s) -0.62 0.24 -0.52; Al(s) -2.82 1.03 0.08; Ni(s) -5.19 1.85 -0.23; H(l) -3.28 -4.74 3.35"}}, "notes": ["The two faces' tops are bound in unlike ways, so their difference includes a change of path.", "In RPBE the reactant lies above the free molecule at this structure, so barriers and rates from that state mean little there."], "doubts": ["The barrier to getting through the layer from the gas has no estimate here, and may be what limits this step."], "run_times": ["a search for a fragment's layers with the learned potential PET-MAD (274 atoms): 4,321 s on 16 vCPUs (AMD EPYC).", "anneals by molecular dynamics, and relaxations with a learned potential, and not DFT (139 atoms): 133 s on one shared H100.", "relaxations with a learned potential, and not DFT (139 atoms): 2 s on one shared H100.", "rev-vdW-DF2 relaxation of a slab in our DFT code, 5 runs (139 atoms): 253 to 486 s each on 16 vCPUs (AMD EPYC).", "rev-vdW-DF2 single point on a slab in our DFT code, with a search for lower electronic states, 2 runs (139 atoms): 62 to 531 s each on 16 vCPUs (AMD EPYC).", "a search for a fragment's poses with the learned potential PET-MAD (167 atoms): 935 s on 16 vCPUs (AMD EPYC).", "a search for a step's saddles with the learned potential PET-MAD, 4 runs (167 to 194 atoms): 1,203 to 4,581 s each on 16 vCPUs (AMD EPYC, Intel Xeon).", "a search for a fragment's poses among spectators with the learned potential PET-MAD (194 atoms): 1,810 s on 16 vCPUs (Intel Xeon).", "rev-vdW-DF2 search for a saddle and its ends in our DFT code, with the learned potential PET-MAD choosing the steps, 3 runs (194 atoms): 3,253 to 14,449 s each on 16 vCPUs (AMD EPYC, Intel Xeon).", "r²SCAN+rVV10 single point on a slab in our DFT code, with a search for lower electronic states (139 atoms): 253 s on 16 vCPUs (AMD EPYC).", "optB88-vdW single point on a slab in our DFT code, with a search for lower electronic states (139 atoms): 153 s on 16 vCPUs (AMD EPYC).", "RPBE single point on a slab in our DFT code, with a search for lower electronic states (139 atoms): 61 s on 16 vCPUs (AMD EPYC).", "rev-vdW-DF2 single point on a slab in our DFT code, with a search for lower electronic states (194 atoms): 299 s on 32 vCPUs (AMD EPYC).", "r²SCAN+rVV10 single point on a slab in our DFT code, with a search for lower electronic states (194 atoms): 364 s on 32 vCPUs (AMD EPYC).", "optB88-vdW single point on a slab in our DFT code, with a search for lower electronic states (194 atoms): 269 s on 32 vCPUs (AMD EPYC).", "RPBE single point on a slab in our DFT code, with a search for lower electronic states (194 atoms): 176 s on 32 vCPUs (AMD EPYC).", "rev-vdW-DF2 force constants of an adsorbate by finite differences in our DFT code, 10 runs (194 atoms): 1,386 to 4,847 s each on 16 vCPUs (AMD EPYC, Intel Xeon)."]}